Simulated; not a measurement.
{"material": "amorphous SiO₂", "defect": "interstitial Na", "method": "These results are calculated by density functional theory, in the hybrid HSE06 unless a key names another functional. The film is modelled by 6 periodic cells, with no surface, which were chosen from 12 for a low energy, a wide gap and few dangling bonds. First the learned potential PET-MAD-S 1.6 quenched them from the melt at about 80 K/ps, with springs to keep hot anions from pairing. r²SCAN then aged each by keeping whichever of over 100 local disturbances lowered it, and r²SCAN+rVV10 relaxed it to zero stress. Plain r²SCAN then relaxed its atoms once more. Each site is a random hollow of a cell. The film only relaxes about the defect, and isn't melted or annealed with it, so an impurity that was there during growth may be bonded otherwise. The search can move the defect by a bond or more, and to another place at each charge. Our plane-wave PAW DFT code relaxed each charge at fixed volume and spin, first in r²SCAN (500 eV) from distorted starts and from the neighbouring charges' structures, and then in HSE06 (450 eV) from the best of those, at the k-point (¼, ¼, ¼), with Γ too for the band edges. Spin–orbit coupling and zero-point motion are left out. Charged cells have Kumagai and Oba's correction, and vertical levels that of Gake et al., both in our own code, with the film's dielectric constants from perturbation theory in r²SCAN, at Γ in one to three of its cells.", "known_error": "In our tests, mostly on vacancies, H and main-group guests in oxides and nitrides, a site's thermodynamic level in HSE06 moved by 0.05 eV in VASP at the same structures (root mean square), by 0.2 in a cell four times as large, and by 0.2 with 60% more starts, which moved a mean of six sites by 0.1. Most hardly moved, and a few by 1 eV or more. Those starts moved HSE06's vertical levels by 0.4 eV, and formation energies in both HSE06 and r²SCAN by 0.2, apart from two sites in Si₃N₄. Where we compared them, HSE06's gaps of such cells lay from about 1.5 eV under measured ones (SiO₂ and AlN) to about 1 over (Nb₂O₅), so whether a level near an edge is in a real film's gap isn't settled.", "check_against_measurements": "In HSE06, eleven vertical levels in amorphous oxides were 0.9 eV from measured absorption, photoemission and detrapping energies (root mean square), which misses our bar of 0.6, though an absorption also has the attraction that these leave out. The error in a change was 1.2 eV, against 2.1 for predicting none. HSE06's thermodynamic levels in two silicate glasses failed against redox potentials in melts: under 80% of pairs were in order, and changes were worse than predicting none. A melt compensates each charge and these cells don't, and the errors follow the defect's charge, by about 1 eV for each unit.", "warnings": ["Some of these results are doubtful; see the notes after them."], "definitions": "A level is the Fermi level at which two relaxed charges are equal in energy, whatever barrier lies between them. A vertical level keeps the atoms of its first charge, and has no attraction between electron and hole. Each method's edges are its own highest filled and lowest empty levels of the same cell with nothing added. They can be tail states, and they and the film's own traps can lie on the miscoordinated atoms that a fast quench leaves. U is the level at which a charge gains an electron less that at which it loses one. It is given only at sites where every carrier is on or beside the defect, and the spin on the Na changes in both steps with no bond between anions made or broken, so its mean needn't be the difference of the mean levels. A carrier counts as spread if under about half of it lies in a sphere of 15 atoms' volume. So small a cell can't hold a shallow, hydrogen-like state. A state with no unpaired electron is spin-restricted. Each method has its own state of each charge, which is the lowest that it found, except that one with a spread carrier has to be 0.7 eV lower to count, and one with a carrier trapped elsewhere 0.5 eV. Charges that weren't tried can be lower, as the film itself can trap further carriers. A bond is any contact within 0.45 Å of the covalent radii's sum that no third atom bridges at over 80°. Formation energies have the Fermi level at the method's own valence edge, and exchange atoms with bcc Na. They leave out what the glass itself gained, where undoing the defect shows a gain. If the Na held all the change, its formal valence would be the charge. An atom's spin or share is that in its Voronoi cell.", "charges_tried": ["+1", "0"], "site": "1 of 6", "place_angstrom": [4.25, 1.78, 11.01], "the_host_cells_atoms_by_number_of_bonds_in_r2scan": {"O": {"2": 72}, "Si": {"4": 36}}, "structure_before_relaxing_made_from_the_r2scan_host": {"lattice_angstrom": [[11.376, -0.183, 0.083], [-0.183, 11.779, 0.377], [0.083, 0.377, 11.96]], "positions_angstrom": {"O1": [1.97, 9.82, 11.91], "O2": [2.3, 9.64, 4.19], "O3": [10.48, 2.21, 10.49], "O4": [1.3, 4.61, 3.98], "O5": [5.87, 3.27, 6.01], "O6": [4.55, 8.43, 3.78], "O7": [4.61, 11.02, 4.01], "O8": [11.03, 9.3, 10.87], "O9": [1.16, 7.24, 3.78], "O10": [1.61, 10.75, 9.49], "O11": [3.93, 6.27, 11.7], "O12": [4.97, 10.13, 6.44], "O13": [10.45, 5.49, 7.13], "O14": [9.49, 6.19, 12.12], "O15": [6.29, 6.56, 4.25], "O16": [8.74, 8.62, 4.32], "O17": [3.85, 6.69, 9.14], "O18": [0.23, 9.35, 2.57], "O19": [5.28, 1.68, 1.22], "O20": [6.49, 10.69, 10.13], "O21": [9.2, 9.83, 6.56], "O22": [8.81, 4.47, 2.39], "O23": [4.32, 10.02, 8.95], "O24": [0.41, 2.1, 4.07], "O25": [6.4, 5.69, 6.76], "O26": [2.71, 11.08, 7.15], "O27": [5.01, 6.68, 1.91], "O28": [6.47, 3.86, 8.61], "O29": [10.86, 10.85, 0.69], "O30": [0.01, 9.15, 5.22], "O31": [6.12, 5.9, 10.27], "O32": [1.33, 6.48, 8.06], "O33": [1.57, 1.25, 7.79], "O34": [4.58, 4.18, 1.63], "O35": [8.68, 10.7, 11.4], "O36": [2.53, 0.57, 12.23], "O37": [7.26, 2.81, 3.79], "O38": [0.4, 1.68, 1.44], "O39": [8.39, 0.94, 9.36], "O40": [8.34, 3.88, 6.79], "O41": [9.13, 7.06, 2.36], "O42": [0.98, 3.34, 6.29], "O43": [11.14, 4.56, 11.08], "O44": [3.51, 9.99, 1.9], "O45": [5.22, 8.38, 10.73], "O46": [10.27, 3.97, 5.01], "O47": [10.62, 11.44, 3.35], "O48": [2.98, 8.46, 7.41], "O49": [6.85, 8.41, 2.46], "O50": [8.49, 4.7, 10.19], "O51": [8.59, 6.02, 5.35], "O52": [1.84, 8.19, 9.87], "O53": [10.85, 8.11, 7.69], "O54": [10.34, 6.46, 9.56], "O55": [6.0, 0.86, 5.24], "O56": [10.48, 1.89, 7.87], "O57": [2.49, 5.82, 1.98], "O58": [6.36, 3.37, 11.1], "O59": [7.77, 2.43, 1.17], "O60": [2.82, 2.29, 1.79], "O61": [9.56, 1.97, 2.91], "O62": [0.11, 10.85, 7.28], "O63": [9.08, 9.69, 2.03], "O64": [10.58, 11.65, 9.97], "O65": [0.95, 3.55, 8.92], "O66": [7.04, 0.82, 11.59], "O67": [11.23, 5.51, 2.11], "O68": [4.67, 2.54, 3.69], "O69": [4.29, 10.86, 11.42], "O70": [7.08, 10.49, 5.05], "O71": [1.66, 2.88, 11.32], "O72": [7.17, 8.11, 6.27], "Si73": [8.43, 8.43, 2.76], "Si74": [10.99, 1.27, 2.9], "Si75": [2.52, 7.44, 8.6], "Si76": [9.83, 5.47, 10.72], "Si77": [10.29, 10.69, 11.25], "Si78": [1.83, 1.63, 0.7], "Si79": [5.08, 9.95, 10.34], "Si80": [6.75, 4.14, 7.05], "Si81": [5.96, 2.37, 4.67], "Si82": [9.43, 4.84, 6.08], "Si83": [3.73, 9.78, 3.46], "Si84": [5.6, 11.08, 5.29], "Si85": [8.33, 2.94, 2.59], "Si86": [7.11, 6.62, 5.65], "Si87": [11.09, 6.58, 8.14], "Si88": [2.96, 10.51, 0.49], "Si89": [1.41, 11.43, 8.04], "Si90": [4.35, 2.66, 2.11], "Si91": [10.75, 9.39, 6.72], "Si92": [0.4, 3.38, 10.44], "Si93": [3.75, 9.9, 7.46], "Si94": [4.8, 6.82, 10.46], "Si95": [0.4, 3.55, 4.8], "Si96": [1.25, 9.54, 10.5], "Si97": [0.92, 8.83, 3.95], "Si98": [9.98, 1.26, 9.28], "Si99": [6.57, 1.88, 0.26], "Si100": [9.66, 5.68, 1.75], "Si101": [1.19, 5.85, 2.94], "Si102": [0.66, 2.57, 7.66], "Si103": [8.03, 9.31, 5.59], "Si104": [5.67, 7.51, 3.1], "Si105": [7.53, 11.69, 10.82], "Si106": [10.56, 10.31, 2.19], "Si107": [3.94, 5.63, 1.33], "Si108": [6.88, 4.48, 10.05], "Na109": [4.25, 1.78, 11.01]}}, "gap_in_hse06_ev": 7.56, "gap_in_r2scan_ev": 6.42, "levels": [{"charges": "+1/0", "above_valence_edge_in_hse06_ev": 6.88, "below_conduction_edge_in_hse06_ev": 0.68, "above_valence_edge_in_r2scan_ev": 5.9}], "vertical_levels": [{"from_charge": "0", "to_charge": "+1", "above_valence_edge_in_hse06_ev": 5.93, "below_conduction_edge_in_hse06_ev": 1.63}], "states_in_hse06": [{"charge": "+1", "unpaired_electrons": 0, "lowest_of_the_charges_tried_at_fermi_levels": "below 6.88 eV", "formation_energy_in_r2scan_ev": -4.94, "correction_included_in_hse06_ev": 0.52, "bonds_of_the_added_Na": "O at 2.54, O at 2.60, O at 2.67, O at 2.67 Å", "other_minima": [{"uncorrected_energy_over_this_in_hse06_ev": 0.12, "unpaired_electrons": 0}], "unpaired_electrons_tried_in_either_method": [0], "starts": {"HSE06": 3, "r²SCAN": 12}, "largest_force_ev_per_angstrom": 0.018, "relaxed_positions_of_atoms_that_moved_over_0.15_angstrom": {"O7": [4.46, 11.08, 4.15], "Na109": [2.81, 0.96, 4.79]}}, {"charge": "0", "unpaired_electrons": 1, "carriers": "on or beside the defect", "lowest_of_the_charges_tried_at_fermi_levels": "above 6.88 eV", "formation_energy_in_r2scan_ev": 0.96, "bonds_of_the_added_Na": "O at 2.63 Å", "atoms_with_most_spin": [{"atom": "Na109", "spin": 0.46}], "other_minima": [{"uncorrected_energy_over_this_in_hse06_ev": 0.18, "unpaired_electrons": 1}], "unpaired_electrons_tried_in_either_method": [1], "starts": {"HSE06": 3, "r²SCAN": 31}, "largest_force_ev_per_angstrom": 0.007, "relaxed_positions_of_atoms_that_moved_over_0.15_angstrom": {"Na109": [4.35, 2.29, 8.85]}}], "notes_on_the_results": {"warnings": ["HSE06 often shares a hole between two O in silica, as at five of our six sites of Al there, where spin resonance finds it on one."]}}